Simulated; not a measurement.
{"formula": "Ag2ZnAl", "space_group": "P4/mmm", "property": "relaxed structure and formation energy", "method": {"name": "r²SCAN", "program": "dft", "known_error": "On alloys and other crystals with few anions or none in our tests, it missed measured formation enthalpies by 0.05 eV per atom and volumes by 1.5% on average. Its competing phases and elements may have used any of our builds. Put on one zero, their energies agreed within 0.13 meV per atom in nine of ten, but about one magnetic run in fifty ended in another state."}, "notes": ["The hull is built from a list of measured and predicted phases of these elements, in the same method. Most of those were relaxed by a learned potential and then loosely by DFT, which in a few left the potential's cell as it was.", "In our tests the cohesive energies of 22 transition metals missed by 0.4 eV per atom on average, and a compound carries its elements' errors in proportion.", "The states at the Fermi level are averaged over about 0.1 eV.", "The formation energy is relative to fcc Ag, hcp Zn and fcc Al."], "values": {"formation_energy_eV_per_atom": -0.022, "energy_above_hull_meV_per_atom": 28, "cohesive_energy_eV_per_atom": 2.72, "band_gap_eV": 0.0, "states_at_fermi_level_per_eV_per_atom": 0.18, "unenhanced_sommerfeld_coefficient_mJ_per_K2_per_mol_of_atoms": 0.41, "density_g_per_cm3": 8.13, "volume_Å3_per_atom": 15.74, "magnetic_order": "none", "dimensions_of_bonding": 3, "is_polar": false, "nearest_neighbours_Å": {"Ag–Al": 2.73, "Ag–Zn": 2.73}, "neighbours": {"Ag": "4 Zn at 2.73 Å, 4 Al at 2.73 Å and 6 Ag (2 at 3.13 and 4 at 3.17 Å)", "Zn": "8 Ag at 2.73 Å, 2 Zn at 3.13 Å and 4 Al at 3.17 Å", "Al": "8 Ag at 2.73 Å, 2 Al at 3.13 Å and 4 Zn at 3.17 Å"}, "lowest_mixture_of_other_formulas": [{"formula": "AgAl", "space_group": "Pmmn", "share_of_atoms": 0.375, "formation_energy_eV_per_atom": -0.043, "structure_is_from": "Alexandria"}, {"formula": "AgZn2", "space_group": "Fd-3m", "share_of_atoms": 0.375, "formation_energy_eV_per_atom": -0.048, "structure_is_by_analogy": true}, {"formula": "Ag3Al", "space_group": "R3", "share_of_atoms": 0.25, "formation_energy_eV_per_atom": -0.064, "structure_is_from": "the Materials Project"}], "energy_above_that_mixture_meV_per_atom": 28}, "structure": {"cell": {"a": 4.484, "c": 3.131}, "sites": [["Ag", "2e", 0, 0.5, 0.5], ["Zn", "1a", 0, 0, 0], ["Al", "1c", 0.5, 0.5, 0]], "relaxed_in": "r²SCAN", "before_relaxation": {"source": "a calculated one from the Alexandria database", "space_group": "P4/mmm", "cell": {"a": 4.381, "c": 3.401}, "sites": [["Ag", "2e", 0, 0.5, 0.5], ["Zn", "1a", 0, 0, 0], ["Al", "1c", 0.5, 0.5, 0]]}}, "notes_on_the_results": {"notes": ["DFT reaches this structure both by itself and after a learned potential has taken the relaxation's first steps. No distortion of lower symmetry was looked for, except any that an order of spins or orbitals brings, so the crystal may be unstable against one.", "Another structure of this formula, one from Alexandria in space group Pmm2, lies 2 meV per atom below the crystal, which counts as a tie, and its volume is about 2% larger.", "No lower state came from starting with parallel spins."]}, "run_times": {"relaxation_and_ground_state": ["The learned potential PET-MAD, first guess at the structure, which DFT may not use (4 atoms): 22 s on 4 vCPUs (Intel Xeon).", "r²SCAN single point, 8 runs (4 atoms): from 5 s (504 k-points, light settings) to 8 s (504 k-points, spin-polarised, light settings) on 4 vCPUs (Intel Xeon), summing to 55 s.", "r²SCAN relaxation, 4 runs (4 atoms): from 7 s (216 k-points, 4 steps) to 24 s (588 k-points, 15 steps) on 4 vCPUs (Intel Xeon), summing to 50 s.", "r²SCAN relaxation, 2 runs (4 atoms): 12 s (3,328 k-points, 5 steps) and 15 s (3,380 k-points, 12 steps) on 16 vCPUs (Intel Xeon).", "r²SCAN single point with band energies (4 atoms, 648 k-points, bands at 328 k-points): 11 s on 4 vCPUs (Intel Xeon).", "Together these used 16 vCPU-minutes."]}}